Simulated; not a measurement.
{"title": "A matched pair for the selective deposition of HfO₂: Hf(NEtMe)₄, with no inhibitor, on Cu(111) and on hydroxylated Si₃N₄", "precursor": "Hf(NEtMe)₄ [tetrakis(ethylmethylamido)hafnium]", "series": ["Selective deposition: each precursor, with no inhibitor, on two surfaces. The first is bare Cu(111), and the second is β-Si₃N₄(0001) with 6.0 OH and 6.0 NH per nm²", "Selective deposition: Hf(NEtMe)₄ [tetrakis(ethylmethylamido)hafnium], with no inhibitor, on two surfaces. The first is bare Cu(111), and the second is each member in turn"], "method": "Plane-wave PAW DFT, on periodic slabs. Learned potentials quenched any glass and proposed the poses and paths, and r²SCAN+rVV10 refined the lowest, so it gives the structures, bond lengths and charges. The other functionals' energies are single points on those structures, with hybrids only where the slab has a gap. A lower pose or path may exist, and only a few sorts of first reaction were searched.", "known_errors": "Such calculations failed our test of whether they predict a measured selectivity. A kinetic rule, which we fixed beforehand, turned their energies into a call of growth on one surface, on the other, or with no selectivity. It was right for 22 of 50 published cases (44%), where always saying “no selectivity” is right for 25. Of the 25 selective cases it got 6 and had 3 backwards, and it called 9 of the other 25 selective. Where all the functionals agreed it was right for 19 of 38. On 24 further cases it got 11, as does that same guess. This tests the slabs, the energies and that rule together, and says nothing of any one energy's accuracy. The simpler comparisons of rates that are given here weren't tested themselves, and neither they nor the methods' agreement should be read as a forecast of whether or where a film grows. Each surface is one small, ideal patch, which is taken to stay as it is. A rate is that of the most reactive site that was found, however scarce, so a face with few such sites can seem as reactive as one with many. Steps, grain boundaries, dirt, later reactions, the precursor's decomposition in the gas and the growth of nuclei are left out, so a ratio of first steps' rates isn't a film's selectivity. This method's transition states missed our check against measurements: r²SCAN+rVV10 put 18 of 19, mostly of small molecules on silicon and metals, lower against the gas than experiments do, and was off by 0.38 eV on average (76% of their mean size, or 3.7 decades in a rate at 250 °C), and rev-vdW-DF2 by 0.30 eV (59%). A second check judged r²SCAN+rVV10's mean errors by pass marks that we fixed beforehand. Its measurements are mostly of small molecules, and its desorptions mostly of weakly bound ones, near 200 K. The 55 free-energy barriers to desorption from metals were 22% off, mostly too high, which passes, but is no better than guessing one value for all (rev-vdW-DF2 was 30% off, mostly too low, and misses). Without Au and Ag r²SCAN+rVV10's error is 32%, which would miss. The 31 on bare oxides and graphite were 18% off, which passes (rev-vdW-DF2 was 29% off, and misses). The 20 prefactors of desorption were 1.5 decades off, mostly too high, which only just passes, but is no better than guessing one value for all. The 16 free-energy barriers to a first reaction on metals were 26% off, mostly too low, which misses (rev-vdW-DF2 was 26% off, mostly too low, and misses). The 14 free-energy barriers to a layer's decomposition on metals were 51% off, mostly too high, which misses, and is no better than guessing one value for all (rev-vdW-DF2 was 50% off, and misses). The worst was four times too high, in a perfect layer that left its fragments no free site, and 3 more layers gave no value. The 10 chances that a precursor reacts at a collision were 4.2 decades off, too high in 8, which misses, and is no better than guessing one value for all (rev-vdW-DF2 was 4.0 decades off, too high in 8, and misses). About half of those references are our estimates from the dose that saturates a face, whereas the calculation is for its best site. The 12 chances that H₂ or CH₄ reacts at a collision with a metal were 1.6 decades off, too high in 12, which passes (rev-vdW-DF2 was 1.0 decades off, too high in 10, and passes). The 43 full layers' densities were 27% off, which misses. On metals the outcome was right for 42 of 43 molecules that react on heating, and 18 of 27 that leave whole, which misses. Another 5 of its slowest cases hadn't ended. No rate was checked for a precursor of Mo, Ru or Hf, on a native oxide, or for any precursor on a layer. The hydroxylated Si₃N₄ slab isn't in its lowest form. The values here count from the slab as it was prepared, unless they say otherwise.", "definitions": "Energies are electronic ones, in eV, with no zero-point term. A binding energy, a top and a reaction energy count from the surface and the molecule apart, and are negative where they lie lower. A reaction's top is its highest saddle, or what stands in for one, and its products may lie higher still. Its barrier is that top above the whole molecule's bound state, as it's given. No barrier was searched between that state and the gas or a path's start, so the desorption barrier is taken as the binding's size. A reaction's values are those of the site where its path was followed, and its product may lie lower at another. A table of the fastest reaction's rates takes each method's own fastest at each temperature. A star marks what is bound to the surface, and ·H a molecule or ligand that has taken up a hydrogen.", "rates": {"about": "Rates are by transition-state theory, from each named method's energies on r²SCAN+rVV10's structures, with a value for each temperature. The spread is the range of the methods' logarithms. rev-vdW-DF2 and optB88-vdW are close kin, so their agreement shows little. Gases are ideal, with their translation, rigid rotation, symmetry number and spin. Calculated vibrations are r²SCAN+rVV10's harmonic ones, of the whole molecule and of the surface's light atoms that it engages. A small imaginary one counts as real, and any under 50 cm⁻¹ is raised to that. Estimated vibrations come from a rule of ours, which turns a gas's rigid motions into soft vibrations and is fitted to calculated ones, so their prefactors are only typical ones. On 919 calculated states, most of them outside that fit, it misses the free energy's thermal part by 12% on average (about 13-fold in a rate at 280 °C), and by far more with bulky ligands, so it's shifted to match a like calculated state where there is one. Every site is taken to cover 0.2 nm², to match the calculated one, to ignore its neighbours and to trap each molecule that strikes it while it's empty. Desorption follows from that by detailed balance. “At once” marks a constant over kT/h, about 10¹³ s⁻¹, where this theory fails and no spread is given. A reaction's rate is how fast an unreacted site is converted for good, if that were its only reaction. A product can fall back until its by-product leaves, or until a further step uses it up, which is assumed to take a second. Only the time that a site spends unreacted is counted, so a rate can exceed that step's. A reaction with no barrier, whose product lies below the bound molecule, is taken straight from the gas, with no wait as that molecule, so its rate is an upper limit. An H atom that splits off an arriving molecule on a metal is assumed not to return. The rate includes the wait for a molecule, so it can't exceed the collisions, and methods that all reach that limit may still differ on the barrier. Tunnelling, other conformers and a weakly bound molecule's free gliding are left out, so the spread isn't the whole error. These are single steps on an ideal face, and not rates of growth.", "celsius": [150, 250, 350], "pressures_Pa": {"precursor": 10}}, "surfaces": {"Cu(111)": {"is": "bare Cu(111)", "work_function_eV": {"r²SCAN+rVV10": 4.94}}, "hydroxylated Si₃N₄": {"is": "β-Si₃N₄(0001) with 6.0 OH and 6.0 NH per nm²", "note": "The crystal's own narrow channels run straight through the slab, to its held back. Its lowest empty level lies at its back.", "slab's_band_edges_from_the_vacuum_eV": {"r²SCAN+rVV10": {"highest_filled": -6.61, "lowest_empty": -1.92}, "HSE06-D3(BJ)": {"highest_filled": -7.25, "lowest_empty": -2.17}}}}, "precursor_on_the_clean_surfaces": {"Cu(111)": {"cell": "1.48 nm², 108 atoms before the gas, 3×3 k-points and 510 eV", "whole_molecule": {"held_by": "3 bonds between its Hf and the face's Cu and 2 bonds between its N and the face's Cu", "shortest_distances_Å": {"its Hf to the face's Cu": 3.02, "its N to the face's Cu": 2.22}, "its_most_stretched_bond": "Hf–N, by 4%", "bader_charge_of_the_bound_molecule_e": 0.11, "binding_energy_eV": {"r²SCAN+rVV10": -1.93, "rev-vdW-DF2": -1.32, "optB88-vdW": -1.54, "spread": "0.61 eV (32%)"}, "vibrations": "calculated", "desorption": {"log10_prefactor_per_second_at_250_C": 21.7, "log10_rate_constant_per_second": {"r²SCAN+rVV10": [-0.3, 3.9, 6.7], "rev-vdW-DF2": [6.9, 9.7, 11.6], "optB88-vdW": [4.3, 7.7, 9.9], "spread": [7.2, 5.8, 4.9]}}}, "fastest_reaction_by_r²SCAN+rVV10_at_250_C": {"equation": "Hf(NEtMe)₄ → C₁₂H₃₁HfN₄* + H*, by C–H scission", "doubts": ["Some of these results are doubtful; see the notes after them."], "sort": "scission of one of its C–H bonds", "lengths_at_its_top_Å": {"C–H, parting": 1.64}, "bader_charge_of_the_gas's_atoms_at_its_end_e": 0.3, "barrier_eV": {"r²SCAN+rVV10": 0.6, "rev-vdW-DF2": 0.56, "optB88-vdW": 0.61, "spread": "0.05 eV (8%)"}, "top_eV": {"r²SCAN+rVV10": -1.33, "rev-vdW-DF2": -0.76, "optB88-vdW": -0.93, "spread": "0.57 eV (43%)"}, "reaction_energy_eV": {"r²SCAN+rVV10": -1.64, "rev-vdW-DF2": -1.05, "optB88-vdW": -1.23, "spread": "0.59 eV (36%)"}, "vibrations": "calculated and estimated", "log10_prefactor_per_second_at_250_C": 13.6, "notes_on_the_results": {"doubts": ["By r²SCAN+rVV10 at 250 °C its H could return within a second, so its rate holds only if that H is carried off."]}}, "log10_rate_of_the_fastest_reaction_per_site_per_second": {"r²SCAN+rVV10": [4.1, 4.1, 4.0], "rev-vdW-DF2": [4.1, 3.6, 2.6], "optB88-vdW": [4.1, 4.0, 3.7], "spread": [0.0, 0.5, 1.4]}, "other_reactions": [{"equation": "Hf(NEtMe)₄ → Hf(NEtMe)₃* + NEtMe*", "doubts": ["Some of these results are doubtful; see the notes after them."], "r²SCAN+rVV10": {"top_eV": -1.52, "reaction_energy_eV": -2.09}, "notes_on_the_results": {"doubts": ["At 250 °C its product mostly falls back.", "Its reaction energy is that of a lower form of the product, to which no way was calculated."]}}]}, "hydroxylated Si₃N₄": {"cell": "1.50 nm², 150 atoms before the gas, 1×1 k-points and 540 eV", "whole_molecule": {"held_by": "1 hydrogen bond between its N and the face's H", "shortest_distances_Å": {"its N to the face's H": 1.57}, "its_most_stretched_bond": "Hf–N, by 4%", "bader_charge_of_the_bound_molecule_e": 0.13, "binding_energy_eV": {"r²SCAN+rVV10": -1.12, "rev-vdW-DF2": -1.01, "optB88-vdW": -1.36, "HSE06-D3(BJ)": -1.2, "ωB97M-V": -1.12, "spread": "0.35 eV (31%)"}, "vibrations": "calculated", "desorption": {"log10_prefactor_per_second_at_250_C": 20.3, "log10_rate_constant_per_second": {"r²SCAN+rVV10": [8.0, 10.3, 11.9], "rev-vdW-DF2": [9.3, 11.5, 12.9], "optB88-vdW": [5.1, 8.0, 10.0], "HSE06-D3(BJ)": [7.1, 9.6, 11.3], "ωB97M-V": [8.0, 10.4, 11.9], "spread": [4.2, 3.5, 2.9]}}}, "fastest_reaction_by_r²SCAN+rVV10_at_250_C": {"equation": "O–H* + Hf(NEtMe)₄ → O–Hf(NEtMe)₃* + HNEtMe", "doubts": ["Some of these results are doubtful; see the notes after them."], "sort": "exchange of its NEtMe with the face's O–H", "reaction_energy_with_the_by_product_in_the_gas_eV": {"r²SCAN+rVV10": -1.63, "rev-vdW-DF2": -1.5, "optB88-vdW": -1.75, "HSE06-D3(BJ)": -1.8, "ωB97M-V": -1.71, "spread": "0.30 eV (18%)"}, "desorption_barrier_of_the_by_product_eV": {"r²SCAN+rVV10": 0.19, "rev-vdW-DF2": 0.02, "optB88-vdW": 0.21, "HSE06-D3(BJ)": 0.02, "ωB97M-V": 0.27, "spread": "0.25 eV (132%)"}, "vibrations": "calculated", "notes_on_the_results": {"doubts": ["No barrier was found on the path to its product, so its rate is an upper limit."]}}, "log10_rate_of_the_fastest_reaction_per_site_per_second": {"r²SCAN+rVV10": [4.1, 4.1, 4.0], "rev-vdW-DF2": [4.1, 4.1, 4.0], "optB88-vdW": [4.1, 4.1, 4.0], "HSE06-D3(BJ)": [4.1, 4.1, 4.0], "ωB97M-V": [4.1, 4.1, 4.0], "spread": [0.0, 0.0, 0.0]}}}, "comparison": {"about": "These are calculated steps on ideal slabs, and no forecast of whether or where a film grows, even where the methods agree. A rule that we built on such steps called 22 of 50 published cases of selective deposition rightly (44%), where always saying “no selectivity” gets 25. What follows comes from the same states as the rates above. The precursor's uptake is how often an empty site gains it for at least a second. Where the bound molecule stays that long, every collision is assumed to count, less any that a calculated saddle before that state turns back. Otherwise it's the collisions times the chance of its likeliest reaction that leaves its central atom there. It has a range where a product can fall back or carry that atom off, or where the whole molecule, if it ignored its neighbours, would fill most sites but leaves within a second, as the further step that uses that state up takes a second or no time. Where r²SCAN+rVV10 has a by-product leave within that second, its calculated exit is the further step, and gives no range.", "log10_of_the_precursor's_uptake_on_Cu(111)_over_that_on_hydroxylated Si₃N₄": {"r²SCAN+rVV10": [0.0, 0.0, 0.0], "rev-vdW-DF2": [0.0, -0.4, -1.4], "optB88-vdW": [0.0, 0.0, -0.3], "spread": [0.0, 0.4, 1.4]}, "at_250_C": "By r²SCAN+rVV10, on Cu(111) the precursor is taken up by reacting (Hf(NEtMe)₄ → C₁₂H₃₁HfN₄* + H*, by C–H scission), at about 10^4 s⁻¹. On Cu(111) that holds only if the H that it loses doesn't return. On hydroxylated Si₃N₄ the precursor is taken up by reacting (O–H* + Hf(NEtMe)₄ → O–Hf(NEtMe)₃* + HNEtMe), at about 10^4 s⁻¹. On hydroxylated Si₃N₄ DFT didn't search for a barrier on the way to that path's start, so the rate may be too high. Its calculated uptake is within tenfold on the two by all 3 methods. It's over 1 s⁻¹ on both by all 3 methods."}, "run_times": {"about": "Measured hours of all the calculations that this pair draws on, most of which other records share. A card is a GPU.", "programs": ["dft", "dft", "PET-MAD-S 1.6.0", "dft-python", "simple-dftd3 1.7"], "r²SCAN+rVV10": {"core_hours": 1190.53}, "rev-vdW-DF2": {"core_hours": 54.22}, "optB88-vdW": {"core_hours": 49.33}, "HSE06-D3(BJ)": {"core_hours": 4.72, "card_hours": 0.01}, "ωB97M-V": {"core_hours": 21.9, "card_hours": 0.01}, "searches, and other runs": {"core_hours": 311.0, "card_hours": 0.12}}}